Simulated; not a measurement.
{"material": "amorphous Si₀.₈P₀.₂O₂.₁ on monolayer MoSe₂", "family": "amorphous insulators on monolayer channels", "design": {"channel": "MoSe2", "host": "Si", "guest": "P", "share": 0.2, "nitrogen": 0}, "what": "one periodic stack of amorphous Si₀.₈P₀.₂O₂.₁ and monolayer MoSe₂, with two interfaces", "formula": "Mo12H8O88P8Se24Si32", "method": "A stack is periodic, with one perfect trigonal prismatic sheet of 12 formula units between the two faces of a film of the insulator. The film was melted and quenched alone by the learned potential PET-MAD, with every mass set to 25 u, and four hydrogens on each face, which extra anions balance (two H₂O in an oxide). Restraints kept it within 21 Å, the anions apart, and each hydrogen on an anion near its face. That potential, with D3's dispersion, laid the sheet on the film and set the stack's height. Then r²SCAN+rVV10 relaxed its atoms for up to about eight steps at Γ, and r²SCAN at one other k-point lined up the sheet and the film's middle by the potentials at their atoms. The insulator's edges are medians over 6 cells of the glass alone, which PET-MAD quenched and r²SCAN relaxed. They are from PBE0 with 1/ε∞ of exact exchange, in one snapshot of PET-MAD's zero-point and 300 K vibrations. The sheet is cut from the 2H crystal, as r²SCAN+rVV10 relaxes that. Its edges are the free sheet's in HSE06, each moved as spin–orbit coupling moves r²SCAN's. The code is our DFT code, but for the crystal, the spin–orbit shifts and the glass's ε∞, which are VASP's.", "check_against_measurements": {"summary": "This method failed its check, against 20 barriers for holes by photoemission on MoS₂ and WS₂ of one or more layers. A change of insulator was 1.31 eV off (root mean square), where 0.5 was allowed and predicting no change gives 1.28. The values were 1.0 eV off, and the worst, one each of TiO₂ and ZnO, 2.5 eV. Three changes of channel on silica were 0.95 eV off, against 0.57. Six conduction edges by internal photoemission were from 0.4 eV too low to 1.4 eV too high. These figures are from before hydrogen was tethered to the anions in the melt. The channel's gap, which the barrier for electrons subtracts, is unchecked, as are the density, the permittivity and the bonds.", "properties": {}}, "caveats": ["The barriers rest on the dipoles of the film's faces, which the potential and the assumed amount of hydrogen set, and the standard errors leave that out. The potential feels no long-range field, and nothing keeps a film unpolarised. So a stack's barriers are for the film's middle, between faces whose own can differ by 2 eV. An insulator that is grown on a sheet may meet it quite differently, and its screening of the sheet's gap isn't included.", "A stack has a gap if r²SCAN gives it over 0.3 eV at its one k-point. The others are averaged in, and the mean is unsound if they are the majority.", "By our own rule, a cell is partly crystallised if its cations' strongest Bragg peak is over half a perfect crystal's. Glassy ones have 0.15 to 0.4 of it, and some lie between.", "The hybrid's gaps of these glasses can miss those of real films by about 2 eV either way. Silica's is 9.9 eV against a measured 8.9 (Afanas'ev and Stesmans, 2000).", "The quick quench leaves defects in some films, such as molecules of water, or silicon with under four anions."], "this_stack": {"electron_barrier_ev": 0.634, "hole_barrier_ev": 6.796, "r2scan_gap_at_one_k_point_ev": 0.819}, "mean_of_all_stacks": {"electron_barrier_ev": 2.487, "hole_barrier_ev": 4.941, "percent_with_a_gap": 81.25}, "partly_crystallised": false, "strongest_bragg_peak_of_the_cations": 0.268, "closest_pair_across_without_hydrogen": {"atoms": "Se–O", "angstrom": 2.83}, "hydrogens_on_no_anion": 0, "oxygens_with_two_or_more_hydrogens": 2, "silicons_with_under_four_anions": 0, "quench_ps": 13.8, "structure_from_learned_potential": {"lattice_angstrom": [[11.46, 0.0, 0.0], [-5.73, 9.924, 0.0], [0.0, 0.0, 28.135]], "sites_fractional": [["Mo", 0.1791, 0.6562, 0.0578], ["Se", 0.8458, 0.3234, 0.9991], ["Se", 0.8456, 0.3209, 0.117], ["Mo", 0.3445, 0.9886, 0.0581], ["Se", 0.0112, 0.6545, 0.9991], ["Se", 0.0138, 0.6572, 0.1167], ["Mo", 0.1785, 0.1559, 0.0578], ["Se", 0.8447, 0.8198, 0.9981], ["Se", 0.846, 0.8239, 0.1158], ["Mo", 0.3454, 0.4895, 0.0582], ["Se", 0.0145, 0.158, 0.998], ["Se", 0.0106, 0.1551, 0.1158], ["Mo", 0.5122, 0.8224, 0.0573], ["Se", 0.1799, 0.4899, 0.999], ["Se", 0.1781, 0.4895, 0.1167], ["Mo", 0.5109, 0.3213, 0.0592], ["Se", 0.1787, 0.9896, 0.999], ["Se", 0.1777, 0.9888, 0.1164], ["Mo", 0.6788, 0.6553, 0.0579], ["Se", 0.3465, 0.3233, 0.9996], ["Se", 0.3433, 0.3221, 0.1173], ["Mo", 0.8473, 0.9894, 0.056], ["Se", 0.5122, 0.6549, 0.9989], ["Se", 0.5125, 0.6573, 0.1168], ["Mo", 0.679, 0.1558, 0.0575], ["Se", 0.3449, 0.8228, 0.9988], ["Se", 0.3465, 0.8228, 0.1166], ["Mo", 0.8463, 0.4889, 0.0589], ["Se", 0.5109, 0.1563, 0.9995], ["Se", 0.512, 0.1534, 0.1173], ["Mo", 0.0122, 0.8223, 0.0575], ["Se", 0.6781, 0.486, 0.0011], ["Se", 0.679, 0.4897, 0.1177], ["Mo", 0.0128, 0.3229, 0.0576], ["Se", 0.6785, 0.9895, 0.9978], ["Se", 0.6816, 0.9893, 0.1139], ["Si", 0.7086, 0.4196, 0.6461], ["Si", 0.7931, 0.9949, 0.5128], ["O", 0.088, 0.8974, 0.6394], ["P", 0.1772, 0.6891, 0.5713], ["O", 0.4437, 0.4839, 0.8773], ["O", 0.2778, 0.6501, 0.3216], ["O", 0.0435, 0.5423, 0.2779], ["Si", 0.513, 0.1244, 0.6695], ["O", 0.2709, 0.0746, 0.5808], ["Si", 0.5615, 0.0411, 0.5043], ["O", 0.4769, 0.5604, 0.6091], ["Si", 0.3605, 0.9997, 0.5802], ["O", 0.1566, 0.0578, 0.7118], ["P", 0.2151, 0.5897, 0.4755], ["O", 0.5939, 0.4735, 0.7555], ["Si", 0.7311, 0.5023, 0.5465], ["O", 0.0701, 0.1121, 0.6119], ["O", 0.8189, 0.9246, 0.6236], ["O", 0.3847, 0.4975, 0.7877], ["O", 0.4322, 0.4808, 0.6964], ["O", 0.2034, 0.4476, 0.4746], ["O", 0.54, 0.7418, 0.3266], ["O", 0.0398, 0.6409, 0.5539], ["Si", 0.9655, 0.5247, 0.4156], ["Si", 0.5178, 0.9218, 0.2422], ["O", 0.6342, 0.7321, 0.6776], ["O", 0.1441, 0.7845, 0.2346], ["O", 0.4216, 0.0076, 0.6323], ["O", 0.7241, 0.3465, 0.7731], ["O", 0.3519, 0.4015, 0.3685], ["O", 0.2469, 0.2434, 0.293], ["Si", 0.9357, 0.7791, 0.4197], ["O", 0.7988, 0.854, 0.5205], ["O", 0.6648, 0.5317, 0.6549], ["O", 0.9856, 0.7304, 0.3084], ["Si", 0.7022, 0.3235, 0.457], ["O", 0.046, 0.5268, 0.3695], ["O", 0.9079, 0.6273, 0.4146], ["Si", 0.1244, 0.5256, 0.3221], ["Si", 0.5529, 0.5766, 0.6603], ["O", 0.8849, 0.5906, 0.227], ["O", 0.2369, 0.9222, 0.3133], ["O", 0.404, 0.9673, 0.2375], ["O", 0.5268, 0.6561, 0.5243], ["Si", 0.7872, 0.1283, 0.6904], ["Si", 0.117, 0.0049, 0.5978], ["O", 0.2845, 0.1694, 0.4041], ["P", 0.9036, 0.8089, 0.5244], ["O", 0.4524, 0.9276, 0.4691], ["Si", 0.202, 0.8439, 0.7696], ["O", 0.7728, 0.9874, 0.7084], ["O", 0.9835, 0.5006, 0.7623], ["O", 0.5586, 0.2745, 0.4284], ["O", 0.575, 0.2728, 0.6462], ["O", 0.1661, 0.4233, 0.8496], ["O", 0.8953, 0.1009, 0.5511], ["Si", 0.0569, 0.9018, 0.6951], ["O", 0.3784, 0.5106, 0.2841], ["O", 0.3386, 0.4176, 0.5417], ["O", 0.8121, 0.9218, 0.2216], ["O", 0.6225, 0.4362, 0.8449], ["O", 0.8092, 0.8009, 0.4107], ["O", 0.8655, 0.2517, 0.7277], ["O", 0.2268, 0.049, 0.2377], ["O", 0.3289, 0.8245, 0.7573], ["O", 0.4847, 0.0785, 0.5438], ["O", 0.7693, 0.4463, 0.5924], ["O", 0.6373, 0.1046, 0.6846], ["Si", 0.7434, 0.8966, 0.4178], ["Si", 0.2585, 0.9324, 0.2551], ["O", 0.6674, 0.1795, 0.478], ["O", 0.3212, 0.6775, 0.438], ["O", 0.1381, 0.3904, 0.3226], ["Si", 0.4363, 0.4259, 0.7491], ["O", 0.8402, 0.5999, 0.7973], ["Si", 0.275, 0.3816, 0.3158], ["Si", 0.695, 0.4631, 0.7923], ["Si", 0.1397, 0.1046, 0.2661], ["O", 0.4196, 0.1181, 0.7131], ["Si", 0.9156, 0.0818, 0.6069], ["O", 0.9628, 0.5092, 0.8554], ["P", 0.4874, 0.5403, 0.5548], ["O", 0.0766, 0.5652, 0.4597], ["O", 0.4337, 0.7535, 0.246], ["O", 0.826, 0.018, 0.4564], ["O", 0.7318, 0.9589, 0.3677], ["Si", 0.4081, 0.6632, 0.2926], ["Si", 0.2959, 0.1136, 0.742], ["O", 0.8162, 0.4301, 0.6857], ["O", 0.5873, 0.9782, 0.2952], ["O", 0.3411, 0.2661, 0.7576], ["O", 0.2663, 0.8483, 0.562], ["Si", 0.0851, 0.8818, 0.33], ["O", 0.739, 0.4367, 0.4975], ["Si", 0.4611, 0.826, 0.4319], ["O", 0.5747, 0.4696, 0.5516], ["O", 0.9701, 0.8129, 0.4768], ["O", 0.1536, 0.2148, 0.4991], ["Si", 0.779, 0.8695, 0.6783], ["O", 0.0989, 0.8082, 0.7246], ["O", 0.6253, 0.9754, 0.2021], ["Si", 0.977, 0.5915, 0.8063], ["O", 0.5354, 0.3716, 0.4011], ["Si", 0.849, 0.3823, 0.7361], ["O", 0.5907, 0.806, 0.4387], ["O", 0.824, 0.6672, 0.5445], ["O", 0.8358, 0.3784, 0.4244], ["O", 0.0193, 0.9075, 0.5549], ["O", 0.8758, 0.1703, 0.641], ["O", 0.6488, 0.9774, 0.5258], ["O", 0.6941, 0.61, 0.9108], ["O", 0.3757, 0.3846, 0.4564], ["P", 0.4315, 0.5863, 0.8353], ["Si", 0.5859, 0.897, 0.3411], ["P", 0.6034, 0.5486, 0.8707], ["O", 0.8978, 0.8499, 0.7012], ["O", 0.2546, 0.6492, 0.5243], ["O", 0.0478, 0.1345, 0.2316], ["P", 0.2607, 0.3527, 0.4939], ["O", 0.1081, 0.7391, 0.8106], ["Si", 0.0146, 0.6622, 0.2617], ["O", 0.6042, 0.6485, 0.8308], ["O", 0.0619, 0.8747, 0.387], ["O", 0.2196, 0.6479, 0.614], ["O", 0.2602, 0.0019, 0.7839], ["O", 0.4735, 0.8866, 0.3795], ["P", 0.3744, 0.3138, 0.4058], ["O", 0.0501, 0.9901, 0.3065], ["H", 0.8601, 0.6496, 0.2113], ["H", 0.9546, 0.0569, 0.2256], ["H", 0.7377, 0.9435, 0.2135], ["H", 0.794, 0.8885, 0.2537], ["H", 0.9445, 0.5442, 0.8838], ["H", 0.107, 0.4564, 0.8595], ["H", 0.1351, 0.3883, 0.8182], ["H", 0.31, 0.7425, 0.7414]]}, "structure_after_r2scan": {"lattice_angstrom": [[11.46, 0.0, 0.0], [-5.73, 9.924, 0.0], [0.0, 0.0, 28.135]], "sites_fractional": [["Mo", 0.2157, 0.601, 0.06], ["Se", 0.8827, 0.2681, 0.0006], ["Se", 0.8811, 0.2655, 0.1191], ["Mo", 0.3825, 0.9345, 0.0596], ["Se", 0.0485, 0.6001, 0.001], ["Se", 0.049, 0.6007, 0.1192], ["Mo", 0.2157, 0.1012, 0.0594], ["Se", 0.882, 0.7658, 0.0006], ["Se", 0.8821, 0.7676, 0.119], ["Mo", 0.3815, 0.4339, 0.0602], ["Se", 0.0494, 0.1015, 0.0002], ["Se", 0.0485, 0.0998, 0.1183], ["Mo", 0.5488, 0.768, 0.0598], ["Se", 0.2155, 0.4343, 0.0009], ["Se", 0.2146, 0.4337, 0.1192], ["Mo", 0.5483, 0.2672, 0.0595], ["Se", 0.2151, 0.9337, 0.0007], ["Se", 0.216, 0.9349, 0.1186], ["Mo", 0.7153, 0.6003, 0.0599], ["Se", 0.3823, 0.2686, 0.0005], ["Se", 0.3818, 0.2667, 0.119], ["Mo", 0.8828, 0.9336, 0.0589], ["Se", 0.5476, 0.6006, 0.0017], ["Se", 0.5488, 0.6013, 0.1191], ["Mo", 0.7154, 0.1007, 0.0592], ["Se", 0.3819, 0.7674, 0.0007], ["Se", 0.3828, 0.7687, 0.119], ["Mo", 0.8822, 0.4333, 0.0602], ["Se", 0.5484, 0.1008, 0.0003], ["Se", 0.5496, 0.1016, 0.1184], ["Mo", 0.0487, 0.7671, 0.06], ["Se", 0.7163, 0.4336, 0.0012], ["Se", 0.7147, 0.4329, 0.1189], ["Mo", 0.0485, 0.2672, 0.0597], ["Se", 0.7152, 0.9335, 0.0], ["Se", 0.7174, 0.9347, 0.1173], ["Si", 0.7011, 0.4383, 0.6451], ["Si", 0.7803, 0.0089, 0.5109], ["O", 0.0848, 0.922, 0.6394], ["P", 0.1732, 0.7095, 0.5714], ["O", 0.4347, 0.4754, 0.8801], ["O", 0.2643, 0.666, 0.3199], ["O", 0.0262, 0.5568, 0.2778], ["Si", 0.5025, 0.1431, 0.6673], ["O", 0.2593, 0.0946, 0.5781], ["Si", 0.5474, 0.0537, 0.5015], ["O", 0.4623, 0.5687, 0.6109], ["Si", 0.3492, 0.0199, 0.5773], ["O", 0.1457, 0.0765, 0.7136], ["P", 0.2015, 0.6046, 0.4754], ["O", 0.5952, 0.4911, 0.7551], ["Si", 0.7201, 0.5179, 0.5448], ["O", 0.0573, 0.129, 0.6104], ["O", 0.8058, 0.9394, 0.6211], ["O", 0.3903, 0.5141, 0.7915], ["O", 0.4271, 0.4967, 0.699], ["O", 0.1842, 0.4604, 0.4783], ["O", 0.525, 0.756, 0.3256], ["O", 0.0313, 0.6525, 0.5575], ["Si", 0.954, 0.5428, 0.4147], ["Si", 0.5075, 0.9388, 0.2395], ["O", 0.6233, 0.7484, 0.6766], ["O", 0.1333, 0.7995, 0.2345], ["O", 0.4137, 0.0293, 0.6287], ["O", 0.7192, 0.358, 0.7704], ["O", 0.3384, 0.4213, 0.3679], ["O", 0.2363, 0.2588, 0.294], ["Si", 0.9293, 0.7998, 0.4182], ["O", 0.7857, 0.8677, 0.5198], ["O", 0.6585, 0.5514, 0.6542], ["O", 0.9789, 0.7468, 0.3094], ["Si", 0.6876, 0.3366, 0.4544], ["O", 0.0383, 0.5468, 0.3699], ["O", 0.8965, 0.6455, 0.4162], ["Si", 0.1106, 0.5422, 0.3206], ["Si", 0.5433, 0.591, 0.6617], ["O", 0.8699, 0.6134, 0.2276], ["O", 0.2312, 0.9404, 0.3117], ["O", 0.3933, 0.9844, 0.2345], ["O", 0.514, 0.6785, 0.5281], ["Si", 0.7755, 0.1448, 0.6876], ["Si", 0.1065, 0.0234, 0.5967], ["O", 0.2719, 0.1904, 0.4059], ["P", 0.8938, 0.8268, 0.5225], ["O", 0.4369, 0.9329, 0.469], ["Si", 0.1934, 0.8558, 0.766], ["O", 0.76, 0.0039, 0.7056], ["O", 0.9791, 0.5161, 0.7594], ["O", 0.5444, 0.2938, 0.4263], ["O", 0.5656, 0.2927, 0.6448], ["O", 0.1739, 0.4343, 0.8562], ["O", 0.8852, 0.1156, 0.5484], ["Si", 0.0473, 0.9225, 0.6949], ["O", 0.3641, 0.526, 0.2827], ["O", 0.3293, 0.4359, 0.542], ["O", 0.8044, 0.9345, 0.2252], ["O", 0.6077, 0.4283, 0.8425], ["O", 0.8017, 0.8196, 0.4084], ["O", 0.8598, 0.2679, 0.7239], ["O", 0.2114, 0.0636, 0.2372], ["O", 0.3159, 0.8385, 0.746], ["O", 0.4711, 0.0956, 0.5398], ["O", 0.7598, 0.465, 0.591], ["O", 0.6262, 0.1232, 0.6827], ["Si", 0.731, 0.9109, 0.4155], ["Si", 0.2484, 0.9492, 0.2527], ["O", 0.65, 0.1889, 0.4727], ["O", 0.3094, 0.6843, 0.4374], ["O", 0.1241, 0.4068, 0.3223], ["Si", 0.4363, 0.4429, 0.7518], ["O", 0.8369, 0.6066, 0.8006], ["Si", 0.2604, 0.3977, 0.3142], ["Si", 0.6911, 0.4724, 0.7927], ["Si", 0.127, 0.1201, 0.2666], ["O", 0.4055, 0.1326, 0.7098], ["Si", 0.9023, 0.0967, 0.6045], ["O", 0.9736, 0.5185, 0.8533], ["P", 0.4761, 0.5588, 0.5564], ["O", 0.0639, 0.5822, 0.4598], ["O", 0.4208, 0.7702, 0.2446], ["O", 0.8131, 0.0316, 0.4547], ["O", 0.716, 0.9737, 0.3665], ["Si", 0.3945, 0.6792, 0.2905], ["Si", 0.2878, 0.129, 0.7423], ["O", 0.8099, 0.4471, 0.6834], ["O", 0.5684, 0.9925, 0.2946], ["O", 0.3401, 0.282, 0.7592], ["O", 0.2509, 0.8678, 0.5605], ["Si", 0.0802, 0.899, 0.3292], ["O", 0.721, 0.4432, 0.4972], ["Si", 0.4485, 0.8348, 0.4307], ["O", 0.5663, 0.4921, 0.5507], ["O", 0.9647, 0.8406, 0.4752], ["O", 0.1466, 0.2309, 0.5001], ["Si", 0.7672, 0.8863, 0.6762], ["O", 0.0824, 0.8236, 0.7238], ["O", 0.6214, 0.9902, 0.2022], ["Si", 0.977, 0.6014, 0.8062], ["O", 0.5225, 0.3931, 0.4009], ["Si", 0.8447, 0.3986, 0.7337], ["O", 0.5796, 0.8171, 0.4379], ["O", 0.8171, 0.6815, 0.5394], ["O", 0.824, 0.3961, 0.4234], ["O", 0.0047, 0.9197, 0.5557], ["O", 0.8597, 0.1848, 0.6373], ["O", 0.6379, 0.9954, 0.5247], ["O", 0.6854, 0.5774, 0.915], ["O", 0.3625, 0.409, 0.4557], ["P", 0.4297, 0.5896, 0.8427], ["Si", 0.5702, 0.9112, 0.3394], ["P", 0.5943, 0.5359, 0.8748], ["O", 0.8878, 0.8699, 0.6988], ["O", 0.2456, 0.6722, 0.523], ["O", 0.0308, 0.1527, 0.236], ["P", 0.2499, 0.3703, 0.4944], ["O", 0.1078, 0.75, 0.8075], ["Si", 0.0014, 0.6794, 0.2606], ["O", 0.6019, 0.6497, 0.8397], ["O", 0.0591, 0.8915, 0.387], ["O", 0.2274, 0.6772, 0.6132], ["O", 0.2549, 0.0132, 0.7821], ["O", 0.4591, 0.8982, 0.3794], ["P", 0.3605, 0.3349, 0.4051], ["O", 0.0423, 0.0069, 0.3082], ["H", 0.8523, 0.6711, 0.2076], ["H", 0.9392, 0.072, 0.2286], ["H", 0.7302, 0.9549, 0.2152], ["H", 0.7824, 0.9003, 0.2572], ["H", 0.949, 0.5411, 0.8833], ["H", 0.1123, 0.4679, 0.8621], ["H", 0.125, 0.3571, 0.8359], ["H", 0.2952, 0.7673, 0.7236]]}, "definitions": "The barrier for holes is the channel's valence edge less the insulator's, and that for electrons is the insulator's conduction edge less the channel's. By our own rule, the glass's valence edge passes over one filled level for every 20 anions, which in oxides usually puts it 0.2 to 0.7 eV under the highest, and with nitrogen can put it further. Its conduction edge passes over up to as many empty levels that are spread over fewer than ten atoms.", "run_times": ["r²SCAN and HSE06 on the channel in our DFT code, 2 runs (3 to 12 atoms): 10 to 58 s each on 16 vCPUs (AMD EPYC).", "melt, quench and vibrations of the glass with PET-MAD, 6 runs (124 atoms): 1,257 to 6,115 s each on 4 vCPUs (AMD EPYC, Intel Xeon).", "r²SCAN relaxation of the glass in our DFT code, 6 runs (124 atoms): 129 to 330 s each on 16 vCPUs (AMD EPYC, Intel Xeon).", "levels of the glass in our DFT code, once with HSE06 and twice with dielectric-dependent PBE0, 6 runs (124 atoms): 301 to 378 s each on 16 vCPUs (AMD EPYC).", "melt and quench of the film with PET-MAD, 16 runs (136 atoms): 2,021 to 2,510 s each on 4 vCPUs (AMD EPYC).", "relaxation of the sheet on the film with PET-MAD and D3, 16 runs (172 atoms): 573 to 1,009 s each on 4 vCPUs (AMD EPYC).", "r²SCAN+rVV10 relaxation of the stack in our DFT code, 16 runs (172 atoms): 79 to 192 s each on 16 vCPUs (AMD EPYC, Intel Xeon)."]}